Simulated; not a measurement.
{"formula": "SrCe5P6", "space_group": "C2/m", "property": "Bader charges", "method": {"name": "r²SCAN+rVV10, with Bader's analysis of the density", "program": "our DFT code", "known_error": "In our tests on over 100 crystals, our DFT code's and VASP's mean charges of an element differed by 0.01 e in the median, and by about 0.3 e at most, in perchlorates, where our DFT code's match a calculation with all the electrons."}, "notes": ["A Bader charge is not an oxidation state: in a salt it's usually smaller, and in an alloy it also counts how the atoms share the space.", "Our own script averages the atoms' charges, and gives any maximum of the density on a bond between two like atoms of a non-metal or metalloid to those atoms.", "Electrons between the atoms, as in an electride, count as an atom's unless the density has a maximum there.", "The remaining notes are on the crystal's structure and ground state.", "r²SCAN leaves the 4f electron of trivalent Ce at the Fermi level, which can make an insulator a metal. A partly filled 4f shell has several states in r²SCAN, and a calculation can end in one that is up to 0.1 eV per atom above the lowest.", "r²SCAN+rVV10 can give a metal moments that are too large, or that the real one lacks, and can choose the wrong order."], "caution": "The crystal's structure or ground state is in some doubt; see the notes after the results.", "values": {"mean_charges_e": {"Sr": 1.42, "Ce": 1.71, "P": -1.66}, "mean_basin_volumes_Å3": {"Sr": 18.6, "Ce": 21.0, "P": 31.5}}, "structure": {"cell": {"a": 7.262, "b": 12.571, "c": 7.259, "beta": 109.47}, "sites": [["Sr", "2a", 0, 0, 0], ["Ce", "2d", 0, 0.5, 0.5], ["Ce", "4g", 0, 0.3326, 0], ["Ce", "4h", 0, 0.1651, 0.5], ["P", "4i", 0.2591, 0, 0.7432], ["P", "8j", 0.242, 0.3276, 0.7437]], "relaxed_in": "r²SCAN+rVV10", "starting_structure": "a calculated one from the Alexandria database"}, "ground_state": {"method": "r²SCAN+rVV10", "program": "our DFT code", "energy_above_hull_meV_per_atom": 0, "magnetic_order": "ferromagnetic", "kind_of_order_is_decided_in_this_method": false}, "notes_on_the_results": {"notes": ["The remaining notes are on the crystal's structure and ground state.", "The magnetic order is undecided, since the lowest states are too close to rank with confidence."]}, "run_times": {"this_property": ["Our DFT code, r²SCAN+rVV10 single point with Bader charges (12 atoms, 288 k-points, spin-polarised): 79 s on 16 vCPUs (AMD EPYC)."]}}